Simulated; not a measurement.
{"formula": "Sn3Se2S2", "space_group": "C2/m", "property": "refractive index and optical absorption", "method": {"name": "r²SCAN+rVV10 by independent particles, moved to HSE06's gap, without excitons, local fields, phonons or spin–orbit coupling", "program": "dft", "known_error": "In our tests on 54 crystals with direct gaps over 1.2 eV, it missed the refractive index measured below the gap by 3% on average, while Abbe numbers were about a quarter too high, and absorption near the edge was often only half the measured."}, "notes": ["Local fields would lower the index and the absorption most for light polarised perpendicular to its chains.", "Coordinates of k are in the reciprocal axes of the conventional cell."], "caution": "Some of these results are doubtful; see the notes after them.", "values": {"refractive_index_at_long_wavelengths": 2.95, "electronic_permittivity": 8.7, "refractive_index_at_589_nm": 3.42, "refractive_index_at_589_nm_by_polarisation": {"at 47° from c": 3.33, "at 21° from a": 3.44, "along b": 3.48}, "birefringence_at_long_wavelengths": 0.089, "birefringence_at_589_nm": 0.154, "abbe_number": null, "onset_of_direct_absorption_at_1_per_μm_eV": 1.55, "onset_above_band_gap_eV": 0.6, "onset_of_direct_absorption_at_10_per_μm_eV": 2.62, "direct_absorption_at_589_nm_per_μm": 5.1, "efficiency_of_an_ideal_solar_cell_0.5_μm_thick_by_direct_absorption_percent": 16.5}, "structure": {"cell": {"a": 12.36, "b": 3.861, "c": 9.126, "beta": 116.39}, "sites": [["Sn", "2a", 0, 0, 0], ["Sn", "4i", 0.206, 0, 0.7266], ["Se", "4i", 0.1508, 0, 0.3156], ["S", "4i", 0.3713, 0, 0.0372]], "relaxed_in": "r²SCAN+rVV10", "starting_structure": "a calculated one from the Alexandria database"}, "ground_state": {"method": "r²SCAN+rVV10", "program": "dft", "energy_above_hull_meV_per_atom": 44, "magnetic_order": "none"}, "notes_on_the_results": {"notes": ["Every transition is moved up by 0.37 eV, which makes the least direct gap 1.35 eV, as in HSE06. The band gap in HSE06 is 0.95 eV, and without phonons nothing is absorbed between the two.", "The transition across r²SCAN+rVV10's least direct gap, at a point near k = (0.12, 0, −0.13), is weak: its Kane energy 2|p|²/m is 0.25 eV, as a mean over polarisations. The first transition at that point whose mean Kane energy is 1 eV or more lies 1.77 eV higher.", "Some polarisation reaches 1 per μm at 1.36 eV, and at 1.62 eV all of them do, a spread of 0.26 eV. The first polarisation lies nearly perpendicular to the bc plane and the last at 30° from b, 61° apart. In between, the strongest absorption falls back to 1.2 per μm, at 1.54 eV.", "Up to 8 eV, the mean ε₂, smoothed, has peaks of 14 at 4.3 eV and 15 at 5.3 eV.", "Light of 589 nm lies above the direct gap, so the index there is the real part of a complex one, which we haven't tested and which can change fast with the wavelength. The mean index rises by 0.2402 from 656 to 486 nm, for an Abbe number of 10.0, which doesn't count, since the crystal absorbs at or near those wavelengths.", "Sunlight (AM1.5G) offers 51.1 mA/cm² above the band gap of 0.95 eV, of which a film 500 nm thick on a mirror, with no reflection at its front, absorbs 27.9 by direct transitions. With only the radiative loss of a perfect absorber with that gap, a film's efficiency would be 16.5%. With so indirect a gap a real film also absorbs with a phonon's help, as silicon does, and could be far more efficient.", "The onsets share the error of HSE06's gap. In our tests on 27 semiconductors to which it gave under 1 eV, HSE06 missed the measured gap by 0.2 eV on average.", "The remaining notes are on the crystal's structure and ground state.", "The crystal's relaxation began in space group P-1 with 7 atoms in the primitive cell, and ended within 0.03 Å of the higher symmetry of space group C2/m.", "At its size, the gap in r²SCAN+rVV10 is typically 20 to 40% too narrow, by our tests, and can be under half the real one."]}, "run_times": {"this_property": ["HSE06 single point with band energies (7 atoms, 105 k-points, bands at 7 k-points): 24 s on 16 vCPUs (AMD EPYC).", "r²SCAN+rVV10 single point with independent-particle optics, 2 runs (7 atoms, 180 k-points): 13 s (1 k-point for the optics, 12 empty bands) and 85 s (36 empty bands) on 16 vCPUs (AMD EPYC).", "Together these used 33 vCPU-minutes."]}}